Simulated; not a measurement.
{"formula": "KMg2Cd2As3", "space_group": "R-3m", "property": "electric field gradients and quadrupole couplings", "method": {"name": "r²SCAN+rVV10", "program": "dft", "known_error": "In our tests on 74 crystals, 83 quadrupole couplings of various elements lay typically 10% from the measured ones, and within 25% four times in five, though small ones can be far off."}, "notes": ["The gradients are for atoms at rest. Vzz is the tensor's principal value of largest size. A coupling is the size of eQVzz/h, for the isotope's tabulated quadrupole moment Q (Stone, IAEA, INDC(NDS)-0833, 2021). A site's number counts its element's sites in the structure's order."], "caution": "The crystal's structure or ground state is in some doubt; see the notes after the results.", "structure": {"cell": {"a": 4.43, "c": 35.609}, "sites": [["K", "3a", 0, 0, 0], ["Mg", "6c", 0, 0, 0.1984], ["Cd", "6c", 0, 0, 0.4116], ["As", "3b", 0, 0, 0.5], ["As", "6c", 0, 0, 0.2711]], "relaxed_in": "r²SCAN+rVV10", "starting_structure": "a calculated one, made by putting other elements into a structure from the Materials Project or the Crystallography Open Database and relaxing it with the learned potential PET-OMat"}, "values": {"sites": {"K": {"Vzz_1e21_V_per_m2": -0.66, "asymmetry": 0.0, "isotope": "39K", "quadrupole_coupling_size_MHz": 0.966, "highest_NQR_line_MHz": 0.483}, "Mg": {"Vzz_1e21_V_per_m2": -1.54, "asymmetry": 0.0, "isotope": "25Mg", "quadrupole_coupling_size_MHz": 7.42, "highest_NQR_line_MHz": 2.23}, "Cd": {"Vzz_1e21_V_per_m2": 18.0, "asymmetry": 0.0}, "As1": {"Vzz_1e21_V_per_m2": -0.054, "asymmetry": 0.0, "Vzz_axis": "along c", "isotope": "75As", "quadrupole_coupling_size_MHz": 0.402, "highest_NQR_line_MHz": 0.201}, "As2": {"Vzz_1e21_V_per_m2": -5.76, "asymmetry": 0.0, "Vzz_axis": "along c (towards a neighbouring Mg)", "isotope": "75As", "quadrupole_coupling_size_MHz": 43.3, "highest_NQR_line_MHz": 21.7}}}, "ground_state": {"method": "r²SCAN+rVV10", "program": "dft", "energy_above_hull_meV_per_atom": 0, "magnetic_order": "none"}, "notes_on_the_results": {"notes": ["By Löwdin's projections, As1's p orbital along the axis of Vzz holds 1.68 electrons, and the two across it 1.66 each on average; As2's p orbital along the axis of Vzz holds 1.63 electrons, and the two across it 1.55 each on average. These counts move charge from anions to cations, so they compare only between sites with like neighbours, and to about 0.03 electron. In our tests an imbalance of under 0.2 electron followed the gradient poorly.", "The remaining notes are on the crystal's structure and ground state.", "At its size, the gap in r²SCAN+rVV10 is typically 20 to 40% too narrow, by our tests, and can be under half the real one."]}, "run_times": {"this_property": ["r²SCAN+rVV10 single point with electric field gradients (8 atoms, 242 k-points): 20 s on 4 vCPUs (Intel Xeon).", "r²SCAN+rVV10 single point (8 atoms, 242 k-points): 23 s on 4 vCPUs (Intel Xeon).", "Together these used 2.9 vCPU-minutes."]}}